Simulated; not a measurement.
{"formula": "HgC10N2H8Br2", "space_group": "Cmmm", "property": "dielectric response", "method": {"name": "r²SCAN perturbation theory for the field, and r²SCAN+rVV10 finite displacements for the vibrations, at 0 K", "program": "dft"}, "notes": ["Harmonic stretches of bonds to H lie several per cent above the real ones.", "Any group that turns in the real crystal, and would add to the static permittivity, is held here in one orientation.", "The indices and the reflectance, at normal incidence, hold well below the gap and above the vibrations, and the polarisability is by Clausius and Mossotti's relation. A single permittivity is a mean over directions, and the single index and the reflectance follow from the mean electronic permittivity. The principal indices are listed lowest first, and the birefringence is their spread.", "Tensors have x along a and y in the plane of a and b, and a Born tensor is that of the atom at its site's listed position, with a row for each direction of the field. An element's sites are numbered in the structure's order.", "The listed frequencies are harmonic, at Γ and transverse, with each degenerate set given once, and a negative one is imaginary. Stability away from Γ wasn't calculated.", "The values leave out spin–orbit coupling.", "The remaining notes are on the crystal's structure and ground state.", "The gap in r²SCAN+rVV10 is typically 20 to 30% too narrow, by our tests."], "caution": "Some of these results are doubtful; see the notes after them.", "structure": {"cell": {"a": 11.62, "b": 12.635, "c": 3.869}, "sites": [["N", "4g", 0.1966, 0, 0], ["H", "8p", 0.0846, 0.3289, 0], ["H", "8p", 0.203, 0.1625, 0], ["Hg", "2a", 0, 0, 0], ["C", "4g", 0.4364, 0, 0], ["C", "8p", 0.1263, 0.4055, 0], ["C", "8p", 0.2452, 0.4088, 0], ["Br", "4j", 0, 0.1703, 0.5]], "relaxed_in": "r²SCAN+rVV10", "starting_structure": "a measured one from the Crystallography Open Database"}, "values": {"static_permittivity": 6.53, "electronic_permittivity": 3.54, "ionic_permittivity": 3.0, "refractive_index": 1.88, "principal_refractive_indices": [1.696, 1.883, 2.048], "birefringence": 0.352, "reflectance_below_the_gap": 0.094, "electronic_polarisability_Å3_per_formula_unit": 31.1, "static_permittivity_tensor": [[5.67, 0, 0], [0, 4.59, 0], [0, 0, 9.34]], "electronic_permittivity_tensor": [[4.19, 0, 0], [0, 3.55, 0], [0, 0, 2.88]], "born_charges_e": [{"site": "N", "mean": -0.78, "tensor": [[-1.34, 0, 0], [0, -0.5, 0], [0, 0, -0.51]]}, {"site": "H1", "mean": 0.18, "tensor": [[0.08, 0, 0], [0.02, 0.21, 0], [0, 0, 0.25]]}, {"site": "H2", "mean": 0.14, "tensor": [[0.17, 0.02, 0], [0.07, 0.06, 0], [0, 0, 0.19]]}, {"site": "Hg", "mean": 2.77, "tensor": [[3.08, 0, 0], [0, 2.32, 0], [0, 0, 2.9]]}, {"site": "C1", "mean": 0.29, "tensor": [[0.64, 0, 0], [0, 0.19, 0], [0, 0, 0.03]]}, {"site": "C2", "mean": -0.29, "tensor": [[-0.68, 0.03, 0], [0.45, -0.06, 0], [0, 0, -0.11]]}, {"site": "C3", "mean": 0.2, "tensor": [[0.49, 0.34, 0], [-0.44, 0.12, 0], [0, 0, 0]]}, {"site": "Br", "mean": -1.35, "tensor": [[-0.94, 0, 0], [0, -1.49, 0], [0, 0, -1.63]]}], "infrared_active_frequencies_cm-1": [37, 77, 88, 91, 122, 150, 181, 249, 454, 647, 690, 739, 802, 965, 1030, 1057, 1100, 1161, 1236, 1308, 1375, 1441, 1517, 1571, 1639, 3176, 3179, 3189, 3202], "permittivity_that_each_adds": [1.43, 0.42, 0.67, 0.0, 0.33, 0.0, 0.04, 0.01, 0.03, 0.01, 0.0, 0.0, 0.02, 0.0, 0.0, 0.0, 0.0, 0.0, 0.0, 0.0, 0.0, 0.01, 0.0, 0.0, 0.01, 0.0, 0.0, 0.0, 0.0], "other_optical_frequencies_cm-1": [-58, -44, 61, 70, 75, 107, 147, 251, 370, 372, 385, 439, 554, 665, 734, 786, 837, 850, 855, 961, 972, 979, 1033, 1117, 1132, 1283, 1307, 1321, 1373, 1469, 1554, 1599, 1642, 3177, 3179, 3188, 3202], "highest_polar_longitudinal_frequency_cm-1": 3203}, "ground_state": {"method": "r²SCAN+rVV10", "program": "dft", "energy_above_hull_meV_per_atom": 251, "magnetic_order": "none"}, "notes_on_the_results": {"notes": ["Light that passes straight through the layers has indices of 1.696 and 2.048, which differ by 0.352.", "For a field straight across the layers the static permittivity is 4.59. Of the 3.00 that the ions add to the mean permittivity, 1.43 comes from the vibration at 37 cm⁻¹ (kinetic energy 56% Hg and 33% C), 0.67 from that at 88 cm⁻¹ (55% Br and 37% C) and 0.42 from that at 77 cm⁻¹ (68% Br and 26% Hg).", "The lowest optical vibration's kinetic energy is 76% C and 24% H, and the highest one's 92% H.", "The lowest frequency is too near zero to tell whether the crystal would distort, since for such a vibration a real one under 60 cm⁻¹ can't be told from an imaginary one.", "By site, the lowest vibration's kinetic energy is 41% C2, 35% C3 and 14% H1.", "The structure's symmetry forbids piezoelectricity."], "on_the_method": {"known_error": "In our tests against measurements, in r²SCAN, electronic permittivities of main-group and closed-shell compounds were typically 4% too high (65 crystals), and static ones under 20 were 4% off (85, mostly measured at room temperature), but no tested crystal was molecular or hydrogen-bonded."}}, "run_times": {"this_property": ["r²SCAN+rVV10 finite-difference Γ-point phonons with their ground state (23 atoms, 64 k-points): 2.0 min on 16 vCPUs (AMD EPYC).", "r²SCAN DFPT permittivity and Born charges with their ground state (23 atoms, 64 k-points, further k-points of its own for the field's response): 20 s on 16 vCPUs (AMD EPYC).", "Together these used 37 vCPU-minutes."]}}